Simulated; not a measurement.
{"material": "amorphous SiO₂/largely crystalline HfO₂ with an oxide layer of 50% Pa and 50% Ti, at 3.6×10¹⁴ cations/cm²", "family": "thinner and thicker dipole layers between amorphous silica and largely crystalline hafnia", "design": {"dopant": "Pa", "codopant": "Ti", "share": 50, "cations": 4}, "added_cations_1e14_per_cm2": {"Pa": 1.81, "Ti": 1.81}, "method": "Learned potentials made this structure. NEP89 quenched the two films, and PET-MAD relaxed them, and then, with every mass set to 25 u, melted the middle of the stack at 5000 K, held it at 3200 K for 4.5 ps, cooled it to 1400 K in 9 ps and then to 100 K, and relaxed it. r²SCAN at 500 eV (PAW, Γ point, dipole correction) then relaxed it for up to 12 steps, towards 0.12 eV/Å. Atoms tagged 0 stayed where the potentials put them, and those tagged 2 moved as one body. The undoped stacks' and crystalline oxides' values were calculated beforehand in the DFT code, with the same PAW files. A threshold shift is the vacuum step of a blank, which is the same stack with a layer of HfO₂, less this stack's. The blank's layer has as many cations as this one. What HSE06 adds to the blank is taken from a blank with eight. No cell was tested for whether bonds still join the silica to the hafnia.", "check_against_measurements": "At this dose the method failed its check. With La, Al and Y, mean shifts from the blank were 0.165 V off, where predicting no shift gives 0.166, though the three came out in the measured order. From the stack with no layer, which wasn't the check's zero, they were 0.05 V off. The measured values were interpolated or scaled from other doses, and the other elements and quantities are unchecked at this one. No measured shift was compared for Pa. Measured with Ti alone, in other stacks: about +0.25 V for 1 nm of its oxide (Maeng et al., Applied Physics Letters 96, 082905, 2010).", "limits": "There is no silicon channel, gate metal or fixed charge, and the layer was put at the interface by hand. The potentials have no explicit long-range electrostatics. PET-MAD's energies favour large dipoles more than r²SCAN's do, so it probably exaggerates differences between layers. The slab's free faces can set its gap. The melt's height is fixed by an assumed volume for each oxide, which the added thickness mostly repeats.", "note": "This is one small glass. Its step scatters from glass to glass by 0.6 to 1.2 V, depending on the layer, so only the mean of many is a prediction. A state's shares are as the DFT code divides it among the atoms, and another division would give other shares.", "zero_of_the_shifts": "The blank only adds HfO₂ to HfO₂, which should shift nothing, yet its vacuum step lies 0.21 ± 0.05 V from that of the stack with no layer, for an unknown cause. So the zero of these shifts is unsure by about that much, and those from the blank were mostly more negative than the measured ones. This layer's mean shift is negative from the blank and positive from the stack with no layer, so the calculation doesn't show which way it moves a threshold.", "threshold_shift_of_all_cells_V": {"mean": -0.113, "standard_error": 0.058, "cells": 128, "mean_from_the_stack_with_no_layer": 0.1}, "r2SCAN": {"vacuum_step_hafnia_less_silica_eV": -0.97, "slab_gap_eV": 2.416, "highest_filled_state_shares": {"O": 0.96, "Si": 0.0, "Hf": 0.04, "Ti": 0.0, "Pa": 0.0}, "lowest_empty_state_shares": {"O": 0.1, "Si": 0.0, "Hf": 0.01, "Ti": 0.01, "Pa": 0.88}, "threshold_shift_V": -0.452, "largest_force_left_eV_per_angstrom": 0.18, "dopants": {"Pa": {"effective_coordination_number": 5.81, "oxygen_bond_angstrom": 2.228, "share_of_its_oxygens_on_Si": 0.5, "share_of_its_oxygens_on_Hf": 0.58}, "Ti": {"effective_coordination_number": 3.97, "oxygen_bond_angstrom": 1.854, "share_of_its_oxygens_on_Si": 0.56, "share_of_its_oxygens_on_Hf": 0.33}}, "Si_O_Si_bridges": 38, "oxygens_on_one_Si": 20, "O_O_bonds": 0}, "HSE06_on_that_structure": {"vacuum_step_hafnia_less_silica_eV": -1.06, "slab_gap_eV": 3.825}, "structure_from_the_learned_potentials": {"cell_angstrom": [10.5, 10.5, 28.0], "elements": "O Si Si Si O O O Si O O O O O O O Si O O Si Si O O Si O O Si O O Si O Si O Si O Si O O O Si O O O O O Si Si O O O Si O O O O Si O O Si O O O O O Si O Si O Si Si Si O O O O Hf O O O Hf Hf O Hf O Hf Hf O O Hf O O O O Hf O O O O Hf Hf O O O Hf O O Hf O O O O Hf O Hf Hf O O Hf Hf Hf O O O O O O O O O Hf O O Hf Hf Hf Hf O O O O Hf O O O O O O O O O Ti Ti O O O Pa Pa O", "tags": "0001010110010101001110110111000101111000000100001001010101111010110001011212121111122222121211121222222211212221121212112122121111212212112221111111111111111", "positions_angstrom": [[7.743, 0.365, 5.601], [9.655, 6.299, 8.22], [7.18, 1.645, 6.476], [8.339, 5.674, 12.828], [1.966, 5.513, 5.803], [2.74, 4.088, 9.674], [10.245, 7.582, 7.435], [2.055, 9.097, 10.327], [1.753, 0.086, 10.912], [6.762, 8.245, 5.406], [7.498, 1.3, 8.054], [0.949, 7.992, 10.79], [8.402, 5.485, 7.569], [3.966, 0.864, 12.624], [0.429, 5.288, 8.141], [7.014, 3.389, 12.01], [3.124, 0.401, 6.827], [3.268, 7.054, 7.565], [7.897, 7.484, 15.081], [1.873, 4.006, 11.025], [4.305, 6.617, 12.392], [9.973, 4.476, 5.85], [4.611, 7.488, 11.057], [4.539, 6.806, 15.007], [5.882, 6.712, 7.394], [1.04, 0.261, 15.926], [5.952, 2.375, 11.317], [7.013, 10.25, 10.186], [1.796, 0.036, 7.697], [5.55, 1.588, 6.277], [4.544, 6.226, 8.152], [3.513, 8.668, 10.854], [3.195, 3.532, 8.244], [9.456, 6.629, 9.762], [9.01, 1.307, 12.132], [9.617, 1.475, 13.661], [10.222, 9.926, 15.378], [1.057, 1.199, 8.592], [6.973, 10.341, 8.603], [4.412, 6.795, 5.267], [4.245, 4.676, 7.77], [9.366, 8.758, 5.415], [4.045, 2.17, 8.352], [6.205, 0.93, 14.521], [7.913, 9.271, 5.996], [8.308, 4.665, 6.172], [7.144, 5.593, 5.368], [2.264, 9.379, 8.743], [0.96, 5.356, 11.157], [2.872, 6.86, 5.988], [5.365, 10.351, 8.245], [4.755, 6.599, 9.723], [7.734, 9.245, 7.644], [5.845, 8.363, 11.722], [6.051, 6.814, 5.782], [9.832, 0.715, 10.863], [7.751, 3.126, 6.146], [0.008, 6.663, 11.004], [6.636, 3.429, 13.586], [1.451, 9.625, 17.081], [4.267, 2.731, 14.959], [1.903, 3.441, 7.232], [7.341, 4.987, 11.713], [0.908, 4.65, 6.709], [9.106, 4.593, 13.718], [3.563, 7.301, 16.189], [0.64, 10.018, 6.726], [0.274, 8.526, 6.235], [4.538, 0.976, 7.395], [0.765, 1.2, 10.233], [1.712, 7.989, 5.597], [9.449, 6.717, 12.24], [7.99, 5.738, 18.277], [2.257, 5.744, 20.912], [7.504, 1.973, 17.965], [10.23, 2.249, 20.705], [4.87, 9.204, 14.129], [2.258, 9.244, 20.914], [0.048, 1.923, 18.558], [2.852, 2.335, 13.699], [2.039, 7.362, 15.761], [9.761, 5.052, 18.301], [7.681, 8.921, 14.412], [3.723, 9.243, 22.312], [6.388, 0.5, 21.21], [7.503, 2.251, 20.913], [4.975, 5.749, 20.728], [6.388, 7.498, 21.21], [9.007, 0.64, 18.481], [5.018, 0.497, 22.685], [3.856, 0.595, 17.93], [7.833, 4.0, 22.729], [7.673, 9.296, 18.424], [6.45, 0.591, 19.112], [6.286, 3.55, 18.945], [7.5, 9.25, 20.915], [3.992, 8.768, 16.872], [3.723, 2.243, 22.312], [8.98, 2.248, 22.293], [10.272, 7.498, 22.66], [7.832, 0.501, 22.728], [10.228, 5.747, 20.705], [3.722, 5.743, 22.31], [4.975, 9.249, 20.729], [9.312, 8.406, 17.874], [4.612, 2.413, 18.698], [2.575, 7.493, 22.728], [6.893, 7.369, 16.334], [2.575, 3.993, 22.728], [5.018, 7.495, 22.685], [1.143, 0.493, 21.193], [6.231, 4.599, 16.198], [8.219, 0.283, 14.824], [1.143, 3.993, 21.19], [9.416, 7.084, 15.322], [2.575, 0.493, 22.733], [2.455, 5.644, 18.671], [8.98, 5.747, 22.292], [9.884, 3.279, 14.95], [10.042, 4.4, 16.499], [10.273, 3.995, 22.661], [6.438, 7.751, 18.99], [10.27, 0.498, 22.66], [5.018, 3.997, 22.686], [1.215, 3.105, 14.372], [4.976, 2.25, 20.729], [0.924, 2.68, 10.833], [0.753, 6.347, 17.81], [2.742, 9.54, 18.64], [2.407, 7.628, 19.179], [2.258, 2.242, 20.914], [6.238, 6.048, 17.66], [1.142, 7.494, 21.19], [8.979, 9.248, 22.293], [0.215, 7.932, 16.536], [7.502, 5.749, 20.913], [7.124, 10.245, 16.694], [3.465, 3.91, 18.549], [7.833, 7.498, 22.727], [6.388, 3.999, 21.211], [10.228, 9.248, 20.705], [0.973, 4.0, 19.08], [8.122, 2.208, 15.881], [5.663, 2.028, 16.93], [2.846, 3.688, 12.248], [7.266, 6.542, 13.815], [3.961, 6.248, 17.409], [7.816, 0.297, 12.629], [8.971, 3.194, 18.573], [5.388, 7.505, 13.588], [6.079, 3.107, 15.276], [2.384, 0.552, 15.041], [8.463, 2.735, 11.661], [0.484, 1.645, 16.593], [4.796, 0.094, 15.819], [5.689, 0.247, 11.848], [1.413, 0.52, 19.166]]}, "structure_after_r2SCAN": {"cell_angstrom": [10.5, 10.5, 28.0], "elements": "O Si Si Si O O O Si O O O O O O O Si O O Si Si O O Si O O Si O O Si O Si O Si O Si O O O Si O O O O O Si Si O O O Si O O O O Si O O Si O O O O O Si O Si O Si Si Si O O O O Hf O O O Hf Hf O Hf O Hf Hf O O Hf O O O O Hf O O O O Hf Hf O O O Hf O O Hf O O O O Hf O Hf Hf O O Hf Hf Hf O O O O O O O O O Hf O O Hf Hf Hf Hf O O O O Hf O O O O O O O O O Ti Ti O O O Pa Pa O", "tags": "0001010110010101001110110111000101111000000100001001010101111010110001011212121111122222121211121222222211212221121212112122121111212212112221111111111111111", "positions_angstrom": [[7.743, 0.365, 5.601], [9.655, 6.299, 8.22], [7.18, 1.645, 6.476], [8.628, 5.587, 12.81], [1.966, 5.513, 5.803], [2.754, 4.03, 9.697], [10.245, 7.582, 7.435], [2.163, 9.105, 10.336], [1.893, 0.108, 10.908], [6.762, 8.245, 5.406], [7.498, 1.3, 8.054], [1.061, 7.991, 10.78], [8.402, 5.485, 7.569], [4.047, 0.721, 12.653], [0.429, 5.288, 8.141], [7.301, 3.234, 12.194], [3.124, 0.401, 6.827], [3.268, 7.054, 7.565], [8.284, 7.3, 15.108], [1.866, 3.951, 11.034], [4.408, 6.527, 12.396], [9.973, 4.476, 5.85], [4.683, 7.429, 11.063], [5.007, 6.537, 15.02], [5.882, 6.712, 7.394], [1.515, 0.046, 15.984], [6.066, 2.277, 11.789], [6.947, 10.29, 10.2], [1.796, 0.036, 7.697], [5.55, 1.588, 6.277], [4.544, 6.226, 8.152], [3.616, 8.644, 10.874], [3.195, 3.532, 8.244], [9.507, 6.646, 9.761], [9.148, 1.119, 12.008], [9.845, 1.323, 13.479], [10.636, 9.932, 15.31], [1.057, 1.199, 8.592], [6.973, 10.341, 8.603], [4.412, 6.795, 5.267], [4.245, 4.676, 7.77], [9.366, 8.758, 5.415], [4.045, 2.17, 8.352], [6.413, 0.739, 14.514], [7.913, 9.271, 5.996], [8.308, 4.665, 6.172], [7.144, 5.593, 5.368], [2.264, 9.379, 8.743], [1.009, 5.338, 11.127], [2.872, 6.86, 5.988], [5.365, 10.351, 8.245], [4.757, 6.543, 9.726], [7.734, 9.245, 7.644], [6.002, 8.194, 11.675], [6.051, 6.814, 5.782], [9.935, 0.519, 10.737], [7.751, 3.126, 6.146], [0.105, 6.679, 10.967], [7.441, 3.173, 13.823], [1.847, 9.266, 17.029], [4.607, 2.946, 14.76], [1.903, 3.441, 7.232], [7.517, 4.833, 11.846], [0.908, 4.65, 6.709], [9.641, 4.558, 13.478], [3.975, 6.93, 16.198], [0.64, 10.018, 6.726], [0.274, 8.526, 6.235], [4.538, 0.976, 7.395], [0.841, 1.158, 10.218], [1.712, 7.989, 5.597], [9.551, 6.773, 12.2], [8.356, 5.363, 18.376], [2.713, 5.355, 20.957], [7.895, 1.6, 17.932], [10.686, 1.86, 20.751], [5.223, 8.981, 14.065], [2.714, 8.856, 20.96], [0.446, 1.519, 18.649], [3.11, 2.27, 13.706], [2.467, 6.991, 15.724], [10.114, 4.646, 18.227], [8.055, 8.737, 14.458], [4.179, 8.854, 22.358], [6.844, 0.111, 21.256], [7.959, 1.863, 20.958], [5.431, 5.361, 20.774], [6.844, 7.109, 21.256], [9.39, 0.253, 18.476], [5.474, 0.108, 22.73], [4.287, 0.192, 18.006], [8.29, 3.611, 22.774], [8.077, 8.959, 18.398], [6.872, 0.227, 19.132], [6.726, 3.093, 18.966], [7.956, 8.861, 20.961], [4.405, 8.39, 16.899], [4.179, 1.854, 22.358], [9.436, 1.86, 22.338], [10.728, 7.11, 22.705], [8.288, 0.112, 22.773], [10.685, 5.359, 20.751], [4.178, 5.355, 22.356], [5.431, 8.86, 20.775], [9.735, 8.082, 17.848], [5.024, 2.032, 18.769], [3.031, 7.104, 22.774], [7.374, 7.147, 16.431], [3.031, 3.605, 22.774], [5.475, 7.106, 22.731], [1.599, 0.105, 21.239], [6.648, 4.324, 16.278], [8.671, 0.082, 14.77], [1.599, 3.604, 21.236], [9.827, 6.936, 15.263], [3.031, 0.104, 22.779], [2.817, 5.241, 18.684], [9.436, 5.358, 22.338], [10.018, 3.127, 14.766], [10.103, 4.205, 16.348], [10.73, 3.606, 22.707], [6.859, 7.425, 19.033], [10.727, 0.109, 22.706], [5.475, 3.608, 22.732], [1.404, 2.716, 14.496], [5.432, 1.861, 20.775], [0.898, 2.64, 10.833], [1.14, 5.906, 17.711], [3.117, 9.15, 18.658], [2.684, 7.24, 19.161], [2.714, 1.853, 20.96], [6.658, 5.801, 17.708], [1.599, 7.106, 21.236], [9.435, 8.859, 22.338], [0.664, 7.546, 16.564], [7.958, 5.36, 20.959], [7.417, 9.987, 16.703], [3.903, 3.554, 18.687], [8.289, 7.109, 22.773], [6.844, 3.61, 21.257], [10.684, 8.859, 20.751], [1.355, 3.641, 19.079], [8.586, 1.825, 15.903], [5.957, 1.748, 16.883], [2.816, 3.599, 12.276], [7.587, 6.362, 13.884], [4.337, 5.87, 17.416], [8.017, 0.088, 12.604], [9.387, 2.794, 18.513], [5.661, 7.284, 13.514], [6.326, 2.906, 15.298], [2.941, 0.352, 15.199], [8.59, 2.534, 11.506], [1.113, 1.365, 16.817], [5.215, -0.246, 15.923], [5.86, 0.099, 12.098], [1.824, 0.09, 19.211]]}, "run_times": ["melt and quench of 2 cells with the learned potential PET-MAD, 64 runs (157 atoms): 2,881 to 5,072 s each on 4 vCPUs (AMD EPYC, Intel Xeon).", "r²SCAN relaxation, 128 runs (157 atoms): 194 to 1,286 s each on 16 vCPUs (AMD EPYC, Intel Xeon).", "HSE06 single point, 4 runs (157 atoms): 409 to 692 s each on 16 vCPUs (AMD EPYC)."]}